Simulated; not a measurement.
{"formula": "Y7CoCl12", "space_group": "R-3", "property": "relaxed structure and formation energy", "method": {"name": "r²SCAN+rVV10", "program": "dft"}, "notes": ["A learned potential took the relaxation's first steps, and DFT finished it. No distortion of lower symmetry was looked for, except any that an order of spins or orbitals brings, so the crystal may be unstable against one.", "The hull is built from a list of measured and predicted phases of these elements, in the same method. Most of those were relaxed by a learned potential and then loosely by DFT, which in a few left the potential's cell as it was.", "In our tests the cohesive energies of 22 transition metals missed by 0.4 eV per atom on average, and a compound carries its elements' errors in proportion.", "A label such as Y1 counts that element's sites, in the structure's order.", "Our list of phases has no other structure of this formula, so none was compared."], "caution": "Some of these results are doubtful; see the notes after them.", "structure": {"cell": {"a": 13.854, "c": 9.792}, "sites": [["Y", "3a", 0, 0, 0], ["Y", "18f", 0.0417, 0.1681, 0.3529], ["Co", "3b", 0, 0, 0.5], ["Cl", "18f", 0.0185, 0.5845, 0.1577], ["Cl", "18f", 0.045, 0.1725, 0.8409]], "relaxed_in": "r²SCAN+rVV10", "before_relaxation": {"source": "a guess, made by putting other elements into another crystal's structure, and relaxing or resizing it with learned potentials", "space_group": "R-3", "cell": {"a": 14.009, "c": 9.894}, "sites": [["Y", "3a", 0, 0, 0], ["Y", "18f", 0.0417, 0.1678, 0.3547], ["Co", "3b", 0, 0, 0.5], ["Cl", "18f", 0.0188, 0.5821, 0.1576], ["Cl", "18f", 0.0437, 0.1676, 0.8387]]}}, "values": {"formation_energy_eV_per_atom": -2.226, "energy_above_hull_meV_per_atom": 8, "cohesive_energy_eV_per_atom": 4.78, "band_gap_eV": 0.4, "gap_is_direct": true, "least_direct_gap_eV": 0.4, "density_g_per_cm3": 3.39, "volume_Å3_per_atom": 27.13, "magnetic_order": "none", "dimensions_of_bonding": 3, "is_polar": false, "nearest_neighbours_Å": {"Y–Co": 2.55, "Y–Cl": 2.65}, "neighbours": {"Y1": "6 Cl at 2.65 Å [YCl₆ octahedron]", "Y2": "1 Co at 2.55 Å, 5 Cl at 2.75 to 2.87 Å and 4 Y (2 at 3.56 and 2 at 3.64 Å)", "Co": "6 Y at 2.55 Å [octahedron]", "Cl1": "3 Y (1 at 2.75, 1 at 2.76 and 1 at 2.84 Å)", "Cl2": "3 Y (1 at 2.65, 1 at 2.83 and 1 at 2.87 Å)"}, "lowest_mixture_of_other_formulas": [{"formula": "Y6CoCl10", "space_group": "P-1", "share_of_atoms": 0.85, "formation_energy_eV_per_atom": -2.196, "structure_is_by_analogy": true}, {"formula": "Y2Cl3", "space_group": "C2/m", "share_of_atoms": 0.083, "formation_energy_eV_per_atom": -2.239, "structure_is_from": "the Materials Project"}, {"formula": "YCl3", "space_group": "Cmcm", "share_of_atoms": 0.067, "formation_energy_eV_per_atom": -2.705, "structure_is_from": "our own calculations"}], "energy_above_that_mixture_meV_per_atom": 8}, "notes_on_the_results": {"notes": ["With a gap as narrow as this crystal's, r²SCAN+rVV10 can put the wrong valley lowest, as it does in Ge.", "Through its 6 Cl, Y1 shares edges with 6 Y. Through its 5 Cl, Y2 shares edges with 2 Y, and corners with 6 Y (Y–Cl–Y 79 to 176°). That count leaves out Co.", "The formation energy is relative to hcp Y (ferromagnetic in r²SCAN+rVV10, unlike the real metal; the moments lower that metal by about 40 meV per Y atom), ferromagnetic fcc Co (lower in r²SCAN+rVV10 than its usual form) and Cl₂ molecules.", "The YCl₃ in the mixture lies 29 meV per atom below a measured form, which is in space group C2/m (COD 1528118).", "The relaxed crystal is itself among the listed phases, one built by analogy with a form of CoSc₇Cl₁₂.", "No lower state came from starting with parallel or opposed spins.", "The band gap is direct, at the zone-boundary point k = (0.5, 0, 0.5). The valence bands are as high at a point near k = (0.4, 0, 0.25), to within 0.01 eV. Here k is in the reciprocal axes of the conventional cell.", "In r²SCAN+rVV10, a gap as narrow as this crystal's is often half the real one, or less."], "on_the_method": {"known_error": "On compounds with a large volume per atom in our tests, it missed measured formation enthalpies by 0.06 eV per atom and volumes by 1.7% on average. Its competing phases and elements may have used any of our builds. Put on one zero, their energies agreed within 0.13 meV per atom in nine of ten, but about one magnetic run in fifty ended in another state."}}, "run_times": {"relaxation_and_ground_state": ["The learned potential PET-OMat, first guess at the structure, which DFT may not use (20 atoms): 11 s on 4 vCPUs (AMD EPYC).", "r²SCAN+rVV10 single point, 9 runs: from 5 s (20 atoms, 54 k-points, light settings) to 48 s (40 atoms, 32 k-points, spin-polarised, light settings) on 16 vCPUs, summing to 2.6 min.", "r²SCAN+rVV10 relaxation (20 atoms, 28 k-points, 6 steps): 8 s on 16 vCPUs (AMD EPYC).", "r²SCAN+rVV10 single point with band energies, 3 runs (20 atoms, 54 k-points): from 9 s (bands at 46 k-points) to 12 s (bands at 30 k-points) on 16 vCPUs (AMD EPYC), summing to 33 s.", "Together these used 54 vCPU-minutes."]}}